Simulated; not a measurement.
{"formula": "PtHg", "space_group": "P4/mmm", "property": "relaxed structure and ground state", "method": {"name": "PBE0", "program": "dft", "in_general": "The crystal is relaxed with density functional theory in a plane-wave PAW code, using PBE0, a hybrid functional with a quarter of exact exchange, with spin. DFT starts from a learned potential's guess (PET-MAD or PET-OMat) where that lies near the starting structure, and from the starting structure too where the guess goes far. A few collinear magnetic orders are tried wherever a moment survives, and the relaxation keeps the starting symmetry unless such an order lowers it. All this is at 0 K, for perfectly ordered crystals, without zero-point energy, spin–orbit coupling, a Hubbard U or long-range dispersion forces. Here r²SCAN relaxes each crystal first and searches its magnetic orders. PBE0 then relaxes it again on a coarser k-mesh, and its energy is corrected to the usual mesh by the change that r²SCAN shows between the two. In HSE06, where we tested it, that leaves an error of about 2 meV per atom in an insulator, and up to 20 in a metal. Where both functionals give a crystal no moments and a gap of over 0.15 eV, and r²SCAN shows that the coarser mesh displaces its structure, that is corrected in the same way."}, "notes": ["PBE0 began from r²SCAN's result, and ran on a coarser k-mesh. Its energy is corrected to the usual mesh by the change that r²SCAN shows between the two, which in a metal leaves it uncertain by 5 to 20 meV per atom."], "values": {"volume_Å3_per_atom": 17.55, "density_g_per_cm3": 18.72, "formation_energy_eV_per_atom": -0.14, "band_gap_eV": 0.0, "magnetic_order": "none"}, "structure": {"cell": {"a": 3.005, "c": 3.888}, "sites": [["Pt", "1a", 0, 0, 0], ["Hg", "1d", 0.5, 0.5, 0.5]], "relaxed_in": "PBE0", "starting_structure": "a measured one from the Crystallography Open Database", "before_relaxation": {"space_group": "P4/mmm", "cell": {"a": 2.971, "c": 3.825}, "sites": [["Pt", "1a", 0, 0, 0], ["Hg", "1d", 0.5, 0.5, 0.5]]}}, "measured": ["Measured at an unlisted temperature: a = 2.971 Å and c = 3.825 Å (Monatshefte für Chemie 84, 692, 1953; COD 1523215). The relaxed volume is 4.0% larger."], "notes_on_the_results": {"notes": ["Relaxed PtHg: space group P4/mmm, 2 atoms in the primitive cell, 17.55 Å³ per atom, 18.72 g/cm³", "Neighbours: Pt has 8 Hg at 2.88 Å and 4 Pt at 3.00 Å [cuboctahedron]. Hg has 8 Pt at 2.88 Å and 4 Hg at 3.00 Å [cuboctahedron].", "Formation energy: −0.140 eV per atom, from fcc Pt (space group Fm-3m, ferromagnetic in the lowest state that our search found in PBE0, unlike the real metal) and bcc Hg (space group Im-3m; PBE0 puts this form 18 meV per atom lower than α-Hg).", "Magnetism: no moments. No lower state with moments came from a search in r²SCAN, or from a start with high spins in PBE0.", "r²SCAN had relaxed the crystal to 17.59 Å³ per atom.", "Band gap (PBE0): none, so it is a metal."]}, "run_times": {"this_calculation": ["r²SCAN single point, 6 runs (2 atoms): from 3 s (256 k-points, spin-polarised) to 7 s (5,808 k-points) on 4 vCPUs, summing to 28 s.", "r²SCAN relaxation, 2 runs (2 atoms): 5 s (2,592 k-points, 5 steps) and 16 s (5,808 k-points, 7 steps) on 4 vCPUs.", "PBE0 single point, 3 runs (2 atoms, 1,372 k-points): from 79 s to 3.9 min (spin-polarised) on 16 vCPUs (AMD EPYC), summing to 7.5 min.", "PBE0 relaxation (2 atoms, 1,372 k-points, 5 steps): 1.9 min on 16 vCPUs (AMD EPYC).", "Together these used 2.6 vCPU-hours."]}}